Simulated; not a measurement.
{"formula": "Ca12MgZn6", "space_group": "Im-3", "property": "relaxed structure and formation energy", "method": {"name": "r²SCAN", "program": "dft", "known_error": "On alloys and other crystals with few anions or none in our tests, it missed measured formation enthalpies by 0.05 eV per atom and volumes by 1.5% on average. Its competing phases and elements may have used any of our builds. Put on one zero, their energies agreed within 0.13 meV per atom in nine of ten, but about one magnetic run in fifty ended in another state."}, "notes": ["A learned potential took the relaxation's first steps, and DFT finished it. No distortion of lower symmetry was looked for, except any that an order of spins or orbitals brings, so the crystal may be unstable against one.", "The hull is built from a list of measured and predicted phases of these elements, in the same method. Most of those were relaxed by a learned potential and then loosely by DFT, which in a few left the potential's cell as it was.", "The states at the Fermi level are averaged over about 0.1 eV.", "The formation energy is relative to fcc Ca, hcp Mg and hcp Zn.", "Our list of phases has no other structure of this formula, so none was compared."], "structure": {"cell": {"a": 10.601}, "sites": [["Ca", "24g", 0, 0.1856, 0.2961], ["Mg", "2a", 0, 0, 0], ["Zn", "12e", 0.1185, 0, 0.5]], "relaxed_in": "r²SCAN", "before_relaxation": {"source": "a calculated one from the Alexandria database", "space_group": "Im-3", "cell": {"a": 10.602}, "sites": [["Ca", "24g", 0, 0.1856, 0.2937], ["Mg", "2a", 0, 0, 0], ["Zn", "12e", 0.121, 0, 0.5]]}}, "values": {"formation_energy_eV_per_atom": -0.147, "energy_above_hull_meV_per_atom": 25, "cohesive_energy_eV_per_atom": 2.02, "band_gap_eV": 0.0, "states_at_fermi_level_per_eV_per_atom": 0.78, "unenhanced_sommerfeld_coefficient_mJ_per_K2_per_mol_of_atoms": 1.84, "density_g_per_cm3": 2.5, "volume_Å3_per_atom": 31.36, "magnetic_order": "none", "dimensions_of_bonding": 3, "is_polar": false, "nearest_neighbours_Å": {"Zn–Zn": 2.51, "Ca–Zn": 3.0, "Ca–Mg": 3.71}, "neighbours": {"Ca": "4 Zn (1 at 3.00, 2 at 3.18 and 1 at 3.83 Å), 1 Mg at 3.71 Å and 9 Ca (4 at 3.89, 1 at 3.94 and 4 at 3.98 Å)", "Mg": "12 Ca at 3.71 Å [icosahedron]", "Zn": "1 Zn at 2.51 Å and 8 Ca (2 at 3.00, 4 at 3.18 and 2 at 3.83 Å)"}, "lowest_mixture_of_other_formulas": [{"formula": "Ca2Zn", "space_group": "I4/mmm", "share_of_atoms": 0.711, "formation_energy_eV_per_atom": -0.171, "structure_is_by_analogy": true}, {"formula": "Ca5Zn3", "space_group": "I4/mcm", "share_of_atoms": 0.21, "formation_energy_eV_per_atom": -0.191, "structure_is_from": "the Materials Project"}, {"formula": "CaMg2", "space_group": "P6_3/mmc", "share_of_atoms": 0.079, "formation_energy_eV_per_atom": -0.131, "structure_is_from": "the Materials Project"}], "energy_above_that_mixture_meV_per_atom": 25}, "notes_on_the_results": {"notes": ["The relaxed crystal is itself among the listed phases, one from Alexandria.", "No lower state came from starting with parallel spins."]}, "run_times": {"relaxation_and_ground_state": ["The learned potential PET-MAD, first guess at the structure, which DFT may not use (19 atoms): 15 s on 4 vCPUs (Intel Xeon).", "r²SCAN single point, 4 runs (19 atoms): from 12 s (4×4×4 k-mesh, light settings) to 53 s (4×4×4 k-mesh, spin-polarised, light settings) on 4 vCPUs (AMD EPYC), summing to 2.4 min.", "r²SCAN relaxation, 3 runs (19 atoms): from 11 s (32 k-points, 5 steps) to 14 s (6×6×6 k-mesh, 3 steps) on 16 vCPUs (AMD EPYC), summing to 37 s.", "r²SCAN single point with band energies (19 atoms, 5×5×5 k-mesh, bands at 38 k-points): 12 s on 16 vCPUs (AMD EPYC).", "Together these used 24 vCPU-minutes."]}}